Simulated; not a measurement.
{"formula": "RbBiZnS3", "space_group": "P2_1/m", "property": "electric field gradients and quadrupole couplings", "method": {"name": "r²SCAN+rVV10", "program": "dft", "known_error": "In our tests on 74 crystals, 83 quadrupole couplings of various elements lay typically 10% from the measured ones, and within 25% four times in five, though small ones can be far off."}, "notes": ["The gradients are for atoms at rest. Vzz is the tensor's principal value of largest size. A coupling is the size of eQVzz/h, for the isotope's tabulated quadrupole moment Q (Stone, IAEA, INDC(NDS)-0833, 2021, and for Bi arXiv:2503.19488). A site's number counts its element's sites in the structure's order. The gradients are calculated with harder PAW data than usual, which can change the gradients at elements other than Bi by about a tenth.", "Spin–orbit coupling is left out, which can move the gradients at and beside Bi. In our tests it moved some heavy elements' by next to nothing, and Bi's in Bi₂Se₃ by over half.", "The remaining notes are on the crystal's structure and ground state.", "Without spin–orbit coupling, the gap in r²SCAN+rVV10 of a compound of Pb, Bi or Po can be far wider than the real one, as it is in PbTe and Bi₂Te₃.", "With spin–orbit coupling a gap in r²SCAN+rVV10 is usually too narrow, so it needn't be nearer the real one than the gap without."], "caution": "Some of these results are doubtful; see the notes after them.", "values": {"sites": {"Rb": {"Vzz_1e21_V_per_m2": -2.08, "asymmetry": 0.72, "isotope": "87Rb", "quadrupole_coupling_size_MHz": 6.7, "highest_NQR_line_MHz": 3.63}, "Bi": {"Vzz_1e21_V_per_m2": -16.4, "asymmetry": 0.25, "Vzz_axis": "towards a neighbouring S", "isotope": "209Bi", "quadrupole_coupling_size_MHz": 167, "highest_NQR_line_MHz": 27.7}, "Zn": {"Vzz_1e21_V_per_m2": 2.21, "asymmetry": 0.95, "isotope": "67Zn", "quadrupole_coupling_size_MHz": 6.51, "highest_NQR_line_MHz": 1.73}, "S1": {"Vzz_1e21_V_per_m2": 0.4, "asymmetry": 0.75, "isotope": "33S", "quadrupole_coupling_size_MHz": 0.677, "highest_NQR_line_MHz": 0.369}, "S2": {"Vzz_1e21_V_per_m2": 5.85, "asymmetry": 0.17, "isotope": "33S", "quadrupole_coupling_size_MHz": 9.82, "highest_NQR_line_MHz": 4.93}, "S3": {"Vzz_1e21_V_per_m2": -4.11, "asymmetry": 0.81, "isotope": "33S", "quadrupole_coupling_size_MHz": 6.9, "highest_NQR_line_MHz": 3.81}}}, "structure": {"cell": {"a": 9.222, "b": 4.018, "c": 9.409, "beta": 105.1}, "sites": [["Rb", "2e", 0.1822, 0.25, 0.2271], ["Bi", "2e", 0.6572, 0.25, 0.1397], ["Zn", "2e", 0.0871, 0.25, 0.6056], ["S", "2e", 0.1316, 0.25, 0.8596], ["S", "2e", 0.5624, 0.25, 0.8531], ["S", "2e", 0.8244, 0.25, 0.4817]], "relaxed_in": "r²SCAN+rVV10", "starting_structure": "a calculated one from the Alexandria database"}, "ground_state": {"method": "r²SCAN+rVV10", "program": "dft", "energy_above_hull_meV_per_atom": 37, "magnetic_order": "none"}, "notes_on_the_results": {"notes": ["By Löwdin's projections, Bi's p orbital along the axis of Vzz holds 0.73 electrons, and the two across it 0.72 each on average. These counts move charge from anions to cations, so they compare only between sites with like neighbours, and to about 0.03 electron. In our tests an imbalance of under 0.2 electron followed the gradient poorly.", "Where the asymmetry is near 1, Vzz's sign and axis say little."]}, "run_times": {"this_property": ["r²SCAN+rVV10 single point with electric field gradients (12 atoms, 120 k-points, 800 eV cutoff): 29 s on 16 vCPUs (Intel Xeon).", "r²SCAN+rVV10 single point (12 atoms, 120 k-points): 15 s on 16 vCPUs (Intel Xeon).", "Together these used 12 vCPU-minutes."]}}